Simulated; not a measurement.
{"step": "IrO(acac)* → IrO* + acac*", "abbreviations": {"acac": "acetylacetonate, C5H7O2"}, "face": "Ir(111)", "about": "Part of a network of reactions for the thermal atomic layer deposition of Ir on itself. The slab was cut from the crystal at rev-vdW-DF2's lattice (a = 3.859 Å), and is 11.1 Å thick, with its lowest 67% of atoms held. In rev-vdW-DF2's tests of this slab with Cl, CO and an adatom, a finer k-mesh than the energies' moved an energy of adsorption by up to 0.02 eV (1.0%), a wider cell (where the site was the same) by 0.05 eV (2.3%), and more held layers by 0.06 eV (2.9%), where the percentages are of those energies' mean size.", "method": "Plane-wave PAW DFT in our DFT code. rev-vdW-DF2 made the structures and vibrations, from starts that learned potentials proposed, and r²SCAN+rVV10, optB88-vdW and RPBE are single points on those structures. optB88-vdW is close kin to rev-vdW-DF2, so their agreement shows little, and RPBE has no dispersion, so it binds large fragments too weakly. A star marks what is adsorbed. Each fragment is alone in its cell on a clean face, where a film that grows is crowded and rough. Energies are electronic, with no zero-point energy unless they say so. The slab is Ir96, with its lowest 64 atoms held, in a cell of 1.03 nm² by 30 Å, with a dipole correction. Its k-mesh is 2×2 shifted for structures and 3×3 shifted for energies, which are extrapolated from a Gaussian smearing of 0.2 eV. Each energy had a search for lower electronic states. rev-vdW-DF2's also tested for a magnet, and the other methods have spin only where it found one. Wavenumbers are with the slab held still, so by the reduced mass the stretch of a bond to one of its atoms is too low, by up to about half where that atom is much the lighter. Reactants and products are each at their lowest found, and apart, from runs that aren't among those timed here. Atoms count as bonded within 1.22 times the sum of their covalent radii plus 0.1 Å, and hollows of different stacking aren't told apart.", "search": "The learned potential PET-MAD began 32 scans, and refined the lowest, which it also tried at 24 other places. Another learned potential climbed from 32 copies of the lowest tops. DFT tried 3 of the lowest paths, and a lower one may exist. Moves between sites and conformers are taken to be faster than the step. One calculator jumped between all these structures, which is the likely cause of any warning on its trajectory's energy.", "known_errors": ["Against 15 barriers of small molecules on Ru, Rh, Ir and NiAl, derived from measurements (three are those of functionals that match molecular beams, one of them RPBE), the mean absolute error was 0.41 eV (46% of the mean size) in rev-vdW-DF2, 0.50 (55%) in r²SCAN+rVV10, 0.35 (39%) in optB88-vdW and 0.16 (18%) in RPBE. On average rev-vdW-DF2 put the 7 from the gas 0.56 eV (77%) too low, the 5 splittings on the surface 0.29 eV (31%) too low and the 3 recombinations 0.28 eV (22%) too high. In rev-vdW-DF2, 29 differences between them of over 0.2 eV (0.87 on average) were 58% off, and 86% had the right sign. So rev-vdW-DF2 missed our pass mark (0.2 eV and 25%, with differences under 50% off and 85% right in sign). RPBE met it. Trends between faces are barely tested. No measured case had a halogen, a precursor or a large ligand, or was on Mo or a silicide.", "In all 26 whole reactions that were checked against tabulated enthalpies (of metal halides, carbonyls and RuO₄), all four methods put the way from the gaseous precursor to the film too far uphill, by a mean 1.6 to 1.9 eV a molecule (47% to 57% of the mean size). Their spread doesn't show this error, and how it's shared among the steps is unknown.", "A random 162 steps were searched again on PET-MAD alone, about three times as hard and from another seed. In rev-vdW-DF2 its top was over 0.1 eV lower (about 14% of a typical barrier) in 24, and that much higher in 11. Only 10 of the lower ones were converged saddles that lead to the products, and those were at most 0.5 eV lower.", "As a test of the program alone, VASP made r²SCAN+rVV10 single points on the same structures for 1099 steps of smaller fragments without spin. Its barriers differed from our DFT code's by a mean 0.004 eV (0.6% of their mean size), and by at most 0.03."], "outcome": "The top is a saddle that was converged on DFT's forces, with a negative curvature along its mode. DFT relaxations from its two sides gave the structures before and after it. Those could stop at 0.05 eV/Å, so either may be a shelf and no true minimum. It's the highest point of a path of several stages, not all of which DFT followed. The saddle's mode hardly changes the reacting Ir–O distance, so it's mainly another motion, such as a turn, a slide or an approach to the slab.", "top_above_the_reactants_eV": {"rev-vdW-DF2": 0.53, "r²SCAN+rVV10": 0.53, "optB88-vdW": 0.56, "RPBE": 0.91, "range": "0.38 eV, 60% of their mean size (0.03 eV without RPBE)"}, "reaction_energy_eV": {"rev-vdW-DF2": -0.57, "r²SCAN+rVV10": -0.61, "optB88-vdW": -0.43, "RPBE": -0.21, "range": "0.40 eV, 88% of their mean size (0.18 eV without RPBE)", "signs": "agree"}, "rates": {"about": "By transition-state theory, at kT/h over the highest in free energy of the top and the two sides, with no tunnelling, diffusion or count of equivalent paths. Where two fragments meet, a constant is per site, and is to be multiplied by both coverages. The adsorbate's atoms vibrate harmonically on a rigid slab, with imaginary modes and those under 50 cm⁻¹ raised to that, which understates the entropy of what is loosely bound.", "°C": [200, 300, 400], "forward": {"rev-vdW-DF2_zero_point_change_to_the_top_eV": -0.06, "rev-vdW-DF2_prefactor_over_the_top_at_300_°C_per_s": "2.9e+12", "log10_rate_constant_per_s": {"rev-vdW-DF2": [7.4, 8.3, 9.0], "r²SCAN+rVV10": [7.4, 8.3, 9.0], "optB88-vdW": [7.0, 8.0, 8.7], "RPBE": [3.4, 5.0, 6.2], "range": [4.0, 3.3, 2.8], "range_without_RPBE": [0.4, 0.3, 0.3]}}, "backward": {"rev-vdW-DF2_zero_point_change_to_the_top_eV": -0.03, "rev-vdW-DF2_prefactor_over_the_top_at_300_°C_per_s": "2.4e+13", "log10_rate_constant_per_s": {"rev-vdW-DF2": [1.9, 4.0, 5.4], "r²SCAN+rVV10": [1.4, 3.5, 5.0], "optB88-vdW": [3.0, 4.9, 6.2], "RPBE": [1.7, 3.8, 5.3], "range": [1.6, 1.4, 1.2], "range_without_RPBE": [1.6, 1.4, 1.2]}}}, "in_rev-vdW-DF2": {"apart": {"IrO(acac)*": "Ir to 3 Ir; O to 1 Ir (×2)", "IrO*": "Ir to 3 Ir", "acac*": "O to 1 Ir (×2); C to 1 Ir (×2)"}, "along_the_path": {"before": {"eV_against_the_top_on_the_structures_mesh": -0.21, "parting_Ir1–O7_Å": 2.05, "bonded": "Ir to 3 Ir; C to 1 Ir; O to 1 Ir (×2)"}, "top": {"eV_against_the_top_on_the_structures_mesh": 0.0, "parting_Ir1–O7_Å": 2.07, "bonded": "Ir to 3 Ir; C to 1 Ir; O to 1 Ir"}, "after": {"eV_against_the_top_on_the_structures_mesh": -0.84, "parting_Ir1–O7_Å": 3.47, "bonded": "Ir to 3 Ir; O to 1 Ir (×2); C to 1 Ir"}}, "at_the_top": {"bonds_to_the_slab_Å": {"Ir1–Ir(s)": [2.47, 2.54, 2.75], "C8–Ir(s)": [2.18], "O15–Ir(s)": [2.1]}, "own_bonds_Å": {"C2–C6": 1.5, "Ir1–O7": 2.07, "C6–O7": 1.29, "C6–C8": 1.47, "C8–C10": 1.5, "C10–C11": 1.5, "C10–O15": 1.25, "Ir1–O16": 1.76}, "bader_charge_e": -0.3, "bader_charges_e": {"Ir1": 0.7, "C2": 0.01, "C6": 0.74, "O7": -1.08, "C8": -0.12, "C10": 0.85, "C11": 0.01, "O15": -1.06, "O16": -0.7}, "work_function_eV": {"clean": 5.75, "with_it": 4.34}, "d_band_centre_of_the_bonded_atoms_when_clean_eV": -2.13, "largest_move_of_a_slab_atom_Å": 0.15, "wavenumbers_cm-1": "140i 56 61 74 91 94 120 144 151 160 167 180 212 240 253 261 399 439 480 578 602 633 781 808 856 903 957 977 984 1002 1136 1187 1291 1337 1339 1361 1402 1410 1416 1420 1542 2900 2911 2943 2982 3004 3047 3062", "structure_Å": "Ir1 0.00 0.00 2.04; C2 -3.11 2.81 3.35; H3 -3.86 2.02 3.25; H4 -2.95 3.01 4.43; H5 -3.47 3.73 2.88; C6 -1.80 2.38 2.77; O7 -1.54 1.12 2.85; C8 -0.85 3.39 2.29; H9 -1.18 4.39 2.63; C10 0.55 3.23 2.80; C11 0.77 2.92 4.25; H12 0.39 3.77 4.86; H13 1.83 2.78 4.46; H14 0.20 2.03 4.55; O15 1.57 3.52 2.13; O16 1.38 -0.87 2.68; Ir(s) -1.19 -1.07 0.07; Ir(s) 1.63 -1.08 0.11; Ir(s) 0.24 1.32 -0.03; Ir(s) -1.13 3.65 0.15; Ir(s) 1.62 3.68 0.04"}}, "run_times": ["a search for a fragment's poses with the learned potential PET-MAD (112 atoms): 442 s on 16 vCPUs (AMD EPYC).", "a search for a step's saddles with the learned potential PET-MAD (112 atoms): 2,961 s on 16 vCPUs (AMD EPYC).", "rev-vdW-DF2 search for a saddle and its ends in our DFT code, with the learned potential PET-MAD choosing the steps, 2 runs (112 atoms): 861 to 1,425 s each on 16 vCPUs (AMD EPYC).", "rev-vdW-DF2 relaxation of a slab in our DFT code (96 atoms): 58 s on 16 vCPUs (AMD EPYC).", "rev-vdW-DF2 single point on a slab in our DFT code, with a search for lower electronic states, 3 runs (96 to 112 atoms): 37 to 475 s each on 16 vCPUs (AMD EPYC).", "r²SCAN+rVV10 single point on a slab in our DFT code, with a search for lower electronic states, 2 runs (96 to 112 atoms): 235 to 276 s each on 16 vCPUs (AMD EPYC).", "optB88-vdW single point on a slab in our DFT code, with a search for lower electronic states, 2 runs (96 to 112 atoms): 70 to 76 s each on 16 vCPUs (AMD EPYC).", "RPBE single point on a slab in our DFT code, with a search for lower electronic states, 2 runs (96 to 112 atoms): 52 to 64 s each on 16 vCPUs (AMD EPYC).", "searches for saddles and their ends with a learned potential, and not DFT (112 atoms): 21 s on one shared H100.", "rev-vdW-DF2 force constants of an adsorbate by finite differences in our DFT code, 3 runs (112 atoms): 643 to 848 s each on 16 vCPUs (AMD EPYC)."]}